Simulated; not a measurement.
{"material": "amorphous SiO₂/largely crystalline HfO₂ with an oxide layer of 50% Sc and 50% Sr", "family": "dipole layers between amorphous silica and largely crystalline hafnia", "design": {"dopant": "Sr", "codopant": "Sc", "share": 50}, "added_cations_1e14_per_cm2": {"Sc": 3.63, "Sr": 3.63}, "method": "Learned potentials made this structure. NEP89 quenched the two films, and PET-MAD relaxed them, and then, with every mass set to 25 u, melted the middle of the stack at 5000 K, held it at 3200 K for 4.5 ps, cooled it to 1400 K in 9 ps and then to 100 K, and relaxed it. r²SCAN at 500 eV (PAW, Γ point, dipole correction) then relaxed it for up to 12 steps, towards 0.12 eV/Å. Atoms tagged 0 stayed where the potentials put them, and those tagged 2 moved as one body. The undoped stacks' and crystalline oxides' values were calculated beforehand in the DFT code, with the same PAW files. A threshold shift is the vacuum step of a blank, which is the same stack with a layer of HfO₂, less this stack's.", "check_against_measurements": "This method missed its check: for six elements, differences between mean shifts were 0.32 V off, where 0.25 was allowed and predicting no change gives 0.44. That supports a large change's direction, and not its size. The other quantities are unchecked. Measured with Sc alone, in other stacks: −0.05 V for a whole film of its oxide, with fixed charge taken out (Adachi et al., ECS Transactions 11(4), 157, 2007). Measured with Sr alone, in other stacks: the most negative of five caps of unknown dose (Kirsch et al., Applied Physics Letters, 2008), whose shifts were 0.25 to 0.6 V in size (Sivasubramani et al., VLSI Symposium 2007).", "limits": "There is no silicon channel, gate metal or fixed charge, and the layer was put at the interface by hand. The potentials have no explicit long-range electrostatics. PET-MAD's energies favour large dipoles more than r²SCAN's do, so it probably exaggerates differences between layers. The slab's free faces can set its gap. The melt's height is fixed by an assumed volume for each oxide, which the added thickness mostly repeats.", "note": "This is one small glass. Its step scatters from glass to glass by 0.6 to 1.2 V, depending on the layer, so only the mean of many is a prediction. A state's shares are as the DFT code divides it among the atoms, and another division would give other shares.", "zero_of_the_shifts": "The blank only adds HfO₂ to HfO₂, which should shift nothing, yet its vacuum step lies 0.26 ± 0.05 V from that of the stack with no layer, for an unknown cause. So the zero of these shifts is unsure by about that much, and those from the blank were mostly more negative than the measured ones.", "threshold_shift_of_all_cells_V": {"mean": -0.715, "standard_error": 0.079, "cells": 128, "mean_from_the_stack_with_no_layer": -0.45}, "r2SCAN": {"vacuum_step_hafnia_less_silica_eV": -1.564, "slab_gap_eV": 3.804, "highest_filled_state_shares": {"Si": 0.02, "O": 0.95, "Hf": 0.0, "Sc": 0.0, "Sr": 0.02}, "lowest_empty_state_shares": {"Si": 0.0, "O": 0.39, "Hf": 0.6, "Sc": 0.0, "Sr": 0.0}, "threshold_shift_V": -0.052, "largest_force_left_eV_per_angstrom": 0.12, "dopants": {"Sc": {"effective_coordination_number": 5.25, "oxygen_bond_angstrom": 2.122, "share_of_its_oxygens_on_Si": 0.28, "share_of_its_oxygens_on_Hf": 0.89}, "Sr": {"effective_coordination_number": 5.03, "oxygen_bond_angstrom": 2.541, "share_of_its_oxygens_on_Si": 0.53, "share_of_its_oxygens_on_Hf": 0.53}}, "Si_O_Si_bridges": 42, "oxygens_on_one_Si": 12, "O_O_bonds": 0}, "structure_from_the_learned_potentials": {"cell_angstrom": [10.5, 10.5, 29.0], "elements": "Si O Si O O O O O O Si O O O O Si Si O Si O Si O O O O Si O Si Si O O Si O O Si Si Si O O O Si O Si O O O Si Si Si Si O O O O O O O O O O O Si Si O O Si O O Si O O O O Hf O O O O O O O O O O O Hf Hf Hf O Hf O O O O O Hf Hf O O Hf O Hf O O O Hf O O O O Hf Hf O O Hf O O O O Hf Hf O O Hf Hf O O Hf O O Hf O O O Hf Hf O O O Hf O Hf O Hf O Sc O O O Sc O O Sr O Sr Sc Sr O O Sr O Sc O", "tags": "111010101100101011100001100001100000100110101101111001101110001000011100111121222112111212221112212122221211222122212111211211122111122112212222111111111111111111", "positions_angstrom": [[4.734, 9.689, 11.592], [0.099, 0.979, 10.482], [3.935, 8.793, 14.253], [9.895, 1.526, 6.201], [4.971, 8.911, 10.19], [2.95, 8.216, 5.479], [5.304, 8.313, 14.977], [3.954, 6.67, 8.904], [9.366, 2.675, 12.06], [3.962, 9.502, 18.837], [7.539, 0.433, 5.433], [5.524, 9.154, 5.404], [2.821, 7.783, 14.961], [8.316, 4.594, 7.845], [7.416, 0.21, 11.541], [4.426, 3.384, 8.727], [3.393, 3.018, 12.602], [7.229, 4.507, 9.025], [2.161, 2.406, 10.392], [0.412, 2.685, 6.744], [1.203, 8.597, 7.39], [1.874, 0.763, 8.369], [1.94, 2.366, 6.328], [7.078, 5.793, 10.009], [6.846, 5.884, 11.632], [10.326, 4.081, 6.179], [7.068, 9.426, 5.874], [8.041, 10.284, 8.474], [0.317, 2.795, 8.373], [5.365, 5.969, 12.226], [10.086, 1.203, 12.029], [9.375, 7.399, 7.425], [2.1, 6.208, 6.974], [9.219, 7.242, 5.807], [4.06, 9.236, 6.134], [2.875, 1.327, 7.179], [0.51, 1.039, 13.316], [3.12, 4.274, 8.399], [8.546, 5.795, 5.482], [7.87, 3.075, 11.541], [6.233, 9.863, 12.21], [1.636, 7.568, 6.201], [7.789, 6.943, 12.363], [5.764, 4.244, 8.374], [7.828, 3.328, 9.956], [3.553, 2.211, 11.249], [8.265, 1.59, 6.31], [3.945, 8.282, 9.125], [1.343, 7.51, 10.366], [4.631, 2.962, 10.272], [7.6, 10.236, 10.002], [0.289, 7.352, 5.274], [3.415, 0.221, 6.135], [7.391, 4.398, 12.318], [2.494, 8.544, 9.827], [9.588, 9.929, 8.138], [6.974, 1.743, 11.756], [3.963, 8.713, 12.632], [8.906, 0.007, 12.205], [7.849, 1.303, 7.888], [10.303, 8.498, 8.188], [2.657, 5.803, 8.448], [1.589, 6.04, 9.643], [7.112, 9.356, 7.506], [8.732, 4.411, 6.301], [4.313, 8.902, 7.685], [8.168, 8.371, 5.273], [1.068, 1.744, 9.408], [1.273, 7.293, 11.921], [10.446, 8.092, 9.752], [4.19, 2.051, 7.824], [7.878, 3.098, 5.808], [6.1, 6.858, 19.61], [9.848, 3.682, 18.659], [3.238, 10.208, 14.661], [8.072, 1.313, 14.978], [0.734, 4.215, 23.726], [3.563, 9.552, 17.268], [4.236, 4.216, 23.726], [0.736, 9.464, 23.727], [9.488, 1.806, 21.717], [0.671, 1.504, 19.221], [9.053, 6.525, 17.906], [7.736, 9.463, 23.726], [9.606, 7.892, 16.451], [7.286, 2.128, 16.512], [5.823, 1.79, 19.496], [4.237, 9.464, 23.726], [1.879, 9.471, 16.093], [5.987, 9.781, 21.907], [5.984, 1.808, 21.717], [9.487, 9.781, 21.906], [7.825, 5.754, 20.049], [5.214, 8.414, 18.625], [10.144, 4.666, 15.174], [2.485, 8.314, 23.297], [4.233, 7.024, 23.664], [2.695, 3.551, 16.824], [9.487, 3.064, 23.299], [7.364, 2.982, 18.78], [4.236, 5.649, 22.196], [7.738, 4.215, 23.727], [7.738, 7.022, 23.667], [4.238, 1.774, 23.673], [9.408, 7.406, 19.644], [2.486, 4.533, 21.908], [2.71, 8.739, 19.516], [0.495, 5.112, 16.789], [9.487, 4.528, 21.904], [5.986, 3.064, 23.3], [9.487, 8.313, 23.298], [4.407, 0.243, 19.806], [0.736, 7.022, 23.671], [4.238, 0.402, 22.201], [2.48, 7.06, 21.713], [4.278, 6.035, 20.139], [0.737, 1.773, 23.672], [1.134, 7.747, 16.922], [7.796, 9.845, 18.264], [9.342, 1.933, 19.488], [2.488, 1.811, 21.718], [6.27, 0.73, 17.784], [8.223, 4.723, 18.147], [2.486, 3.066, 23.301], [10.42, 9.322, 15.177], [0.653, 6.237, 20.004], [2.494, 6.825, 19.546], [5.988, 4.532, 21.908], [5.987, 7.057, 21.715], [4.497, 4.266, 17.257], [1.285, 0.813, 16.468], [9.212, 6.57, 14.975], [7.557, 8.329, 19.705], [7.738, 0.399, 22.199], [0.736, 5.651, 22.197], [7.729, 0.631, 20.075], [3.269, 6.271, 17.774], [7.736, 1.772, 23.669], [0.738, 0.401, 22.2], [8.163, 4.082, 16.245], [7.738, 5.648, 22.197], [9.49, 7.057, 21.715], [5.986, 8.314, 23.297], [2.487, 9.785, 21.909], [2.154, 6.008, 16.022], [4.667, 3.236, 18.989], [1.38, 5.126, 14.317], [0.068, 2.761, 15.578], [9.982, 0.876, 15.183], [9.732, 8.993, 18.508], [4.414, 5.697, 15.665], [3.048, 5.557, 12.527], [8.888, 1.052, 17.62], [6.642, 6.098, 14.478], [0.981, 2.692, 17.488], [2.663, 2.134, 14.661], [6.134, 5.808, 17.845], [7.799, 8.76, 16.626], [9.73, 8.089, 12.911], [5.533, 3.027, 16.144], [4.706, 7.455, 16.7], [3.973, 0.62, 11.409]]}, "structure_after_r2SCAN": {"cell_angstrom": [10.5, 10.5, 29.0], "elements": "Si O Si O O O O O O Si O O O O Si Si O Si O Si O O O O Si O Si Si O O Si O O Si Si Si O O O Si O Si O O O Si Si Si Si O O O O O O O O O O O Si Si O O Si O O Si O O O O Hf O O O O O O O O O O O Hf Hf Hf O Hf O O O O O Hf Hf O O Hf O Hf O O O Hf O O O O Hf Hf O O Hf O O O O Hf Hf O O Hf Hf O O Hf O O Hf O O O Hf Hf O O O Hf O Hf O Hf O Sc O O O Sc O O Sr O Sr Sc Sr O O Sr O Sc O", "tags": "111010101100101011100001100001100000100110101101111001101110001000011100111121222112111212221112212122221211222122212111211211122111122112212222111111111111111111", "positions_angstrom": [[4.718, 9.698, 11.588], [0.089, 0.98, 10.47], [3.87, 8.789, 14.238], [9.895, 1.526, 6.201], [4.961, 8.923, 10.187], [2.95, 8.216, 5.479], [5.233, 8.324, 14.982], [3.954, 6.67, 8.904], [9.378, 2.686, 12.055], [3.866, 9.457, 18.82], [7.539, 0.433, 5.433], [5.524, 9.154, 5.404], [2.771, 7.767, 14.951], [8.316, 4.594, 7.845], [7.395, 0.234, 11.538], [4.426, 3.384, 8.727], [3.394, 3.027, 12.601], [7.229, 4.512, 9.019], [2.156, 2.406, 10.396], [0.412, 2.685, 6.744], [1.203, 8.597, 7.39], [1.874, 0.763, 8.369], [1.94, 2.366, 6.328], [7.083, 5.812, 9.981], [6.852, 5.913, 11.599], [10.326, 4.081, 6.179], [7.068, 9.426, 5.874], [8.041, 10.284, 8.474], [0.317, 2.795, 8.373], [5.368, 5.967, 12.192], [10.075, 1.203, 12.013], [9.375, 7.399, 7.425], [2.1, 6.208, 6.974], [9.219, 7.242, 5.807], [4.06, 9.236, 6.134], [2.875, 1.327, 7.179], [0.496, 1.014, 13.299], [3.12, 4.274, 8.399], [8.546, 5.795, 5.482], [7.885, 3.099, 11.531], [6.208, 9.897, 12.213], [1.636, 7.568, 6.201], [7.77, 6.999, 12.323], [5.764, 4.244, 8.374], [7.836, 3.339, 9.949], [3.548, 2.216, 11.248], [8.265, 1.59, 6.31], [3.941, 8.281, 9.123], [1.337, 7.5, 10.362], [4.625, 2.961, 10.272], [7.583, 10.253, 10.001], [0.289, 7.352, 5.274], [3.415, 0.221, 6.135], [7.436, 4.442, 12.29], [2.488, 8.533, 9.824], [9.588, 9.929, 8.138], [6.978, 1.775, 11.755], [3.941, 8.717, 12.621], [8.885, 0.028, 12.199], [7.849, 1.303, 7.888], [10.303, 8.498, 8.188], [2.657, 5.803, 8.448], [1.58, 6.038, 9.632], [7.112, 9.356, 7.506], [8.732, 4.411, 6.301], [4.313, 8.902, 7.685], [8.168, 8.371, 5.273], [1.066, 1.745, 9.405], [1.268, 7.288, 11.92], [10.444, 8.088, 9.749], [4.19, 2.051, 7.824], [7.878, 3.098, 5.808], [6.01, 6.814, 19.58], [9.763, 3.652, 18.593], [3.158, 10.194, 14.642], [7.99, 1.257, 14.944], [0.647, 4.17, 23.693], [3.474, 9.541, 17.255], [4.149, 4.171, 23.693], [0.648, 9.42, 23.693], [9.4, 1.761, 21.684], [0.588, 1.492, 19.191], [8.993, 6.47, 17.876], [7.648, 9.418, 23.692], [9.538, 7.853, 16.434], [7.194, 2.086, 16.46], [5.748, 1.74, 19.455], [4.15, 9.419, 23.693], [1.804, 9.459, 16.068], [5.899, 9.736, 21.873], [5.897, 1.763, 21.684], [9.4, 9.736, 21.872], [7.737, 5.707, 20.015], [5.115, 8.371, 18.616], [10.064, 4.645, 15.119], [2.398, 8.269, 23.264], [4.145, 6.979, 23.631], [2.619, 3.559, 16.753], [9.4, 3.019, 23.266], [7.282, 2.948, 18.759], [4.149, 5.604, 22.163], [7.651, 4.17, 23.694], [7.651, 6.978, 23.634], [4.15, 1.729, 23.64], [9.324, 7.356, 19.611], [2.398, 4.488, 21.875], [2.621, 8.683, 19.493], [0.412, 5.087, 16.726], [9.4, 4.483, 21.871], [5.899, 3.019, 23.267], [9.4, 8.268, 23.264], [4.319, 0.194, 19.786], [0.649, 6.977, 23.637], [4.15, 0.357, 22.168], [2.393, 7.015, 21.68], [4.193, 5.984, 20.107], [0.65, 1.728, 23.639], [1.069, 7.714, 16.89], [7.726, 9.801, 18.237], [9.264, 1.912, 19.443], [2.401, 1.766, 21.685], [6.195, 0.689, 17.751], [8.12, 4.683, 18.099], [2.399, 3.021, 23.268], [10.338, 9.307, 15.178], [0.573, 6.197, 19.972], [2.417, 6.773, 19.508], [5.9, 4.487, 21.875], [5.9, 7.012, 21.681], [4.426, 4.226, 17.209], [1.212, 0.805, 16.435], [9.14, 6.548, 14.944], [7.475, 8.275, 19.657], [7.65, 0.354, 22.166], [0.648, 5.606, 22.164], [7.65, 0.59, 20.042], [3.199, 6.218, 17.738], [7.649, 1.728, 23.635], [0.65, 0.356, 22.167], [8.08, 4.042, 16.202], [7.651, 5.603, 22.164], [9.402, 7.012, 21.682], [5.899, 8.269, 23.263], [2.4, 9.74, 21.876], [2.078, 5.971, 15.978], [4.595, 3.18, 18.933], [1.298, 5.109, 14.268], [-0.019, 2.743, 15.541], [9.912, 0.855, 15.154], [9.662, 8.951, 18.49], [4.354, 5.675, 15.62], [3.039, 5.535, 12.524], [8.81, 1.018, 17.578], [6.606, 6.146, 14.44], [0.899, 2.688, 17.439], [2.605, 2.121, 14.622], [6.054, 5.771, 17.811], [7.718, 8.694, 16.622], [9.728, 8.103, 12.896], [5.442, 2.976, 16.099], [4.626, 7.42, 16.68], [3.952, 0.625, 11.408]]}, "run_times": ["melt and quench of 2 cells with the learned potential PET-MAD, 64 runs (162 atoms): 1,805 to 4,701 s each on 4 vCPUs (AMD EPYC, Intel Xeon).", "r²SCAN relaxation, 128 runs (162 atoms): 118 to 1,779 s each on 16 vCPUs (AMD EPYC, Intel Xeon).", "HSE06 single point, 4 runs (162 atoms): 430 to 992 s each on 16 vCPUs (AMD EPYC, Intel Xeon)."]}